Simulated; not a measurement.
{"formula": "La2Pd6SnB", "space_group": "R-3m", "property": "plasma frequency and Fermi velocity", "method": {"name": "r²SCAN", "program": "The DFT code and BoltzTraP2 26.3.1", "known_error": "In our tests on 28 metals, its plasma frequencies missed the measured ones by 13% in the median and were mostly too high, most of all in the magnets Fe and FeSn, at 1.7 and 2.6 times the measured."}, "notes": ["BoltzTraP2 interpolated the bands from 819 irreducible k-points. The sums over the Fermi surface are at 300 K, without spin–orbit coupling. The plasma frequency is Drude's, unscreened. All electrons are taken to have one mean free path λ, which isn't calculated. Correlations that make electrons heavier are left out."], "values": {"plasma_frequency_eV": 2.85, "rms_fermi_velocity_1e5_m_per_s": 2.92, "resistivity_times_mean_free_path_1e-16_ohm_m2": 20.0, "lowest_plasma_frequency_eV": 2.29, "highest_plasma_frequency_eV": 3.73, "resistivity_times_mean_free_path_along_best_axis_1e-16_ohm_m2": 11.8, "resistivity_times_mean_free_path_along_worst_axis_1e-16_ohm_m2": 30.5}, "structure": {"cell": {"a": 5.807, "c": 20.012}, "sites": [["La", "6c", 0, 0, 0.2674], ["Pd", "18h", 0.1637, 0.8363, 0.1072], ["Sn", "3a", 0, 0, 0], ["B", "3b", 0, 0, 0.5]], "relaxed_in": "r²SCAN", "starting_structure": "a calculated one from the Alexandria database"}, "ground_state": {"method": "r²SCAN", "program": "dft", "energy_above_hull_meV_per_atom": 55, "magnetic_order": "none"}, "notes_on_the_results": {"notes": ["The plasma frequency is 2.29 eV in the ab plane and 3.73 along c, with a root mean square of 2.85. On their own k-mesh, these sums have 0.71 states per eV and atom at the Fermi level.", "The resistivity times λ is 30.5 × 10⁻¹⁶ Ω m² in the ab plane and 11.8 along c, with a harmonic mean of 20.0."]}, "run_times": {"this_property": ["r²SCAN single point with band energies (10 atoms, 245 k-points, bands at 55 k-points): 26 s on 4 vCPUs (Intel Xeon).", "r²SCAN single point with band energies, 6 runs (10 atoms, 245 k-points): from 15 s (bands at 819 k-points) to 34 s (bands at 320 k-points) on 16 vCPUs, summing to 2.4 min.", "BoltzTraP2, band interpolation and Boltzmann transport, 4 runs (10 atoms, 4 bands): from 4 s (55 irreducible k-points) to 10 s (819 irreducible k-points) on 4 vCPUs (AMD EPYC), summing to 25 s.", "Together these used 41 vCPU-minutes."]}}